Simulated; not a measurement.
{"formula": "FeClO2", "space_group": "P2/c", "property": "magnetic ground state among collinear orders", "method": {"name": "r²SCAN+U (U = 2.5 eV on Fe)", "program": "dft", "known_error": "On oxides and halides with a U in our tests, it told rightly whether a magnet has a net moment or is an antiferromagnet in 158 of 184, missed measured ordered moments by 0.3 μB on average, and gave an order to 10 of 11 that really have none. Its competing phases and elements may have used any of our builds. Put on one zero, their energies agreed within 0.13 meV per atom in nine of ten, but about one magnetic run in fifty ended in another state."}, "notes": ["The moments are spins alone, and a site's is that within a sphere whose radius is about 0.4 of its atom's shortest bond.", "The crystal's structure is within 0.1 Å of space group C2/m.", "In our tests on oxides, the gap in r²SCAN with a U missed measured ones by 0.5 eV on average, and was about as often too wide as too narrow."], "caution": "Some of these results are doubtful; see the notes after them.", "structure": {"cell": {"a": 6.263, "b": 3.199, "c": 5.477, "beta": 114.18}, "sites": [["Fe", "2e", 0, 0.2456, 0.25], ["Cl", "2f", 0.5, 0.7487, 0.25], ["O", "4g", 0.1645, 0.2535, 0.6642]], "relaxed_in": "r²SCAN+U (U = 2.5 eV on Fe)", "starting_structure": "a calculated one from the Alexandria database"}, "values": {"magnetic_order": "antiferromagnetic", "kind_of_order_is_decided_in_this_method": true, "net_moment_μB_per_formula_unit": 0.0, "site_moments_μB": {"Fe": [3.99, -3.99], "O": [0.09, -0.09]}, "list_of_orders": [{"order": "the ground state's order (spins opposed in 2/3 of the Fe–Fe pairs at 3.18 Å, 1/3 at 5.51 Å and 2/3 at 6.09 Å)", "energy_meV_per_magnetic_atom": -47}, {"order": "spins opposed in 2/3 of the Fe–Fe pairs at 3.18 Å, 2/3 at 5.51 Å and 2/3 at 6.09 Å", "energy_meV_per_magnetic_atom": -46}, {"order": "spins opposed in 2/3 of the Fe–Fe pairs at 3.18 Å, 1/3 at 5.51 Å and 1/3 at 6.09 Å", "energy_meV_per_magnetic_atom": -38}, {"order": "spins opposed in 2/3 of the Fe–Fe pairs at 3.18 Å, 2/3 at 5.51 Å and 1/3 at 6.09 Å", "energy_meV_per_magnetic_atom": -33}, {"order": "parallel spins", "energy_meV_per_magnetic_atom": 0}]}, "ground_state": {"method": "r²SCAN+U", "program": "dft", "energy_above_hull_meV_per_atom": 222}, "notes_on_the_results": {"notes": ["By their coarse meshes of k-points, the list's energies can be several meV off.", "The crystal's relaxation began in space group R-3m with 4 atoms in the primitive cell, and didn't keep that symmetry.", "Spins are parallel out to 3.16 Å, and opposed in all of the Fe–Fe pairs at 3.19 Å. The spins form (110) layers 1.4 Å apart, two up and two down.", "This is the lowest state found from eight collinear starts. The list's distances and energies, per Fe, are from rougher runs with fewer k-points, on the structure to which parallel spins first relaxed. With the two compared states relaxed and with the full k-points, this state lies 52 meV per Fe below parallel spins. The list leaves out further states, from −20 up.", "Parallel spins gain 12.6 meV per Fe by a distortion that changes the crystal's symmetry, to which an opposed order led, and the comparison allows for that."]}}